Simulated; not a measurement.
{"formula": "Au4Ge2Bi3", "space_group": "P-1", "property": "plasma frequency and Fermi velocity", "method": {"name": "r²SCAN", "program": "The DFT code and BoltzTraP2 26.3.1", "known_error": "In our tests on 28 metals, its plasma frequencies missed the measured ones by 13% in the median and were mostly too high, most of all in the magnets Fe and FeSn, at 1.7 and 2.6 times the measured."}, "notes": ["BoltzTraP2 interpolated the bands from 4162 irreducible k-points. The sums over the Fermi surface are at 300 K, without spin–orbit coupling. The plasma frequency is Drude's, unscreened. All electrons are taken to have one mean free path λ, which isn't calculated. Correlations that make electrons heavier are left out.", "The remaining notes are on the crystal's structure and ground state.", "The crystal's structure is within 0.1 Å of space group C2/m."], "structure": {"cell": {"a": 4.118, "b": 6.553, "c": 8.698, "alpha": 111.07, "beta": 90.2, "gamma": 108.35}, "sites": [["Au", "2i", 0.0754, 0.1485, 0.385], ["Au", "2i", 0.3083, 0.6172, 0.9262], ["Ge", "2i", 0.2954, 0.5917, 0.6247], ["Bi", "1a", 0, 0, 0], ["Bi", "2i", 0.3933, 0.7868, 0.2768]], "relaxed_in": "r²SCAN", "starting_structure": "a calculated one from the Alexandria database"}, "values": {"plasma_frequency_eV": 5.44, "rms_fermi_velocity_1e5_m_per_s": 8.21, "resistivity_times_mean_free_path_1e-16_ohm_m2": 14.5, "lowest_plasma_frequency_eV": 4.88, "highest_plasma_frequency_eV": 5.8, "resistivity_times_mean_free_path_along_best_axis_1e-16_ohm_m2": 13.4, "resistivity_times_mean_free_path_along_worst_axis_1e-16_ohm_m2": 17.2}, "ground_state": {"method": "r²SCAN", "program": "dft", "energy_above_hull_meV_per_atom": 77, "magnetic_order": "none"}, "notes_on_the_results": {"notes": ["The plasma frequency is 5.80 eV along a, 5.59 at 4° from the normal to the ab plane and 4.88 at 18° from the normal to the ac plane, with a root mean square of 5.44. On their own k-mesh, these sums have 0.38 states per eV and atom at the Fermi level.", "The resistivity times λ is 13.4 × 10⁻¹⁶ Ω m² at 3° from a, 13.5 at 8° from the normal to the ab plane and 17.2 at 15° from the normal to the ac plane, with a harmonic mean of 14.5."]}, "run_times": {"this_property": ["r²SCAN single point with band energies, 11 runs (9 atoms, 240 k-points): from 18 s (bands at 190 k-points) to 34 s (bands at 1,041 k-points) on 16 vCPUs (AMD EPYC), summing to 4.8 min.", "BoltzTraP2, band interpolation and Boltzmann transport, 3 runs (9 atoms, 6 bands): from 10 s (190 irreducible k-points) to 20 s (1,388 irreducible k-points) on 4 vCPUs (AMD EPYC), summing to 43 s.", "BoltzTraP2, band interpolation and Boltzmann transport (9 atoms, 6 bands, 4,162 irreducible k-points): 53 s on 32 vCPUs (AMD EPYC).", "Together these used 1.8 vCPU-hours."]}}